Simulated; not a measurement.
{"formula": "DyVO4", "space_group": "I4_1/amd", "property": "relaxed structure and ground state", "method": {"name": "PBE+U (U = 2.4 eV on V)", "program": "our DFT code", "in_general": "The crystal is relaxed with density functional theory in our DFT code, a plane-wave PAW code, using PBE+U, with spin. That is PBE, a GGA functional, with Dudarev's U of 2.4 eV on V, 2.8 eV on Cr, 3.9 eV on Mn, 3.5 eV on Fe, 3.32 eV on Co, 6.2 eV on Ni, 4.38 eV on Mo and 6.2 eV on W. DFT starts from a learned potential's guess (PET-MAD or PET-OMat) where that lies near the starting structure, and from the starting structure too where the guess goes far. A few collinear magnetic orders are tried wherever a moment survives, and the relaxation keeps the starting symmetry unless such an order, or an order of the orbitals, lowers it. All this is at 0 K, for perfectly ordered crystals, without zero-point energy, spin–orbit coupling or long-range dispersion forces. Each U acts on the metal's d orbitals, made orthogonal to its neighbours' orbitals. The values are those that Wang et al. use (2021, Sci. Rep. 11, 15496), but we refitted V's, Cr's and Fe's to measured enthalpies, since theirs act on other orbitals and are too strong on these. With a U the d electrons can settle in several states, so our DFT code searches for the lowest within the cell. Where its orbitals have less symmetry than the crystal, the atoms are free to follow.", "caveats": ["Holding 4f in the core leaves false steps in formation energy. Beyond La's own error against measurement, our sesquioxides in plain PBE are bound too weakly by 0.5 eV for each Pr, 0.3 for Nd and 0.2 for Sm or Lu, while Gd to Tm lie within 0.1.", "The steps are smaller in halides and alloys. The energy above competing phases mostly cancels these steps. A frozen 4f shell overstates the lanthanides' contraction. In our r²SCAN tests against measured cells, insulators' volumes were typically 2% too large with Pr or Nd and 1 to 2% too small with Dy to Tm, against 0.5% too large with Y, La or Lu.", "The reference energies of O₂, F₂, Cl₂ and each metal with a U, and most values of U, were fitted to measured formation enthalpies, which may have included this crystal's.", "Our PAW files hold the 4f electrons of Dy in the core, as those of a trivalent ion, so its 4f moments and levels are left out unless a method treats that shell by name."]}, "notes": ["Dy is calculated as trivalent, with its 4f electrons held in the core, so their moment and levels are left out. Its PAW file is pslibrary's, regenerated by Quantum ESPRESSO 7.5's atomic code with an added f projector that was set by agreement with VASP."], "structure": {"origin_choice": 2, "cell": {"a": 7.193, "c": 6.317}, "sites": [["Dy", "4a", 0, 0.75, 0.125], ["V", "4b", 0, 0.25, 0.375], ["O", "16h", 0, 0.0662, 0.2005]], "relaxed_in": "PBE+U (U = 2.4 eV on V)", "starting_structure": "a measured one from the Crystallography Open Database", "before_relaxation": {"space_group": "I4_1/amd", "origin_choice": 2, "cell": {"a": 7.143, "c": 6.313}, "sites": [["Dy", "4a", 0, 0.75, 0.125], ["V", "4b", 0, 0.25, 0.375], ["O", "16h", 0, 0.065, 0.199]]}}, "values": {"volume_Å3_per_atom": 13.62, "density_g_per_cm3": 5.64, "formation_energy_eV_per_atom": -3.199, "band_gap_eV": 2.97, "least_direct_gap_eV": 2.97, "magnetic_order_without_4f_moments": "none"}, "measured": ["Measured at an unlisted temperature: a = 7.143 Å and c = 6.313 Å (Fuess and Kallel, Journal of Solid State Chemistry 5, 11, 1972; COD 1526060). The relaxed volume is 1.5% larger. In the measured cell, the relaxed fractional coordinates put every atom within 0.02 Å of its measured place."], "notes_on_the_results": {"notes": ["Relaxed DyVO₄: space group I4_1/amd, 12 atoms in the primitive cell, 13.62 Å³ per atom, 5.64 g/cm³", "Neighbours: Dy has 8 O (4 at 2.32 and 4 at 2.44 Å) [distorted DyO₈ triangular dodecahedron]. V has 4 O at 1.72 Å [VO₄ tetrahedron, angles 100 to 114°]. O has 1 V at 1.72 Å and 2 Dy at 2.32 and 2.44 Å. The shortest Dy–V distance is 3.16 Å, Dy–Dy 3.93 Å and V–V 3.93 Å.", "Formation energy: −3.199 eV per atom, from hcp Dy (space group P6_3/mmc), V's fitted energy and O₂'s fitted energy.", "Holding 4f in the core leaves false steps in formation energy. Beyond La's own error against measurement, our sesquioxides in plain PBE are bound too weakly by 0.5 eV for each Pr, 0.3 for Nd and 0.2 for Sm or Lu, while Gd to Tm lie within 0.1. The steps are smaller in halides and alloys. The energy above competing phases mostly cancels these steps. A frozen 4f shell overstates the lanthanides' contraction. In our r²SCAN tests against measured cells, insulators' volumes were typically 2% too large with Pr or Nd and 1 to 2% too small with Dy to Tm, against 0.5% too large with Y, La or Lu.", "Magnetism: no moments survive from a start with parallel spins. Dy's 4f moment is left out, since its 4f electrons are held in the core.", "Occupations of the d shells' natural orbitals, out of 1 for each spin, with U = 2.4 eV on V: V, 0.36 × 2, 0.34, 0.30, 0.28 in both spins.", "Band gap (PBE+U): 2.97 eV, direct, at Γ."]}, "run_times": {"this_calculation": ["Our DFT code, PBE+U single point, 2 runs (12 atoms): 5 s (256 k-points) and 10 s (4×4×4 k-mesh, spin-polarised) on 4 vCPUs.", "Our DFT code, PBE+U relaxation (12 atoms, 4×4×4 k-mesh, 7 steps): 12 s on 4 vCPUs (AMD EPYC).", "Our DFT code, PBE+U single point with band energies, 3 runs (12 atoms, 256 k-points): from 8 s (bands at 9 k-points) to 13 s (bands at 60 k-points) on 4 vCPUs (Intel Xeon), summing to 29 s.", "Together these used 3.7 vCPU-minutes."]}}